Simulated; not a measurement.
{"formula": "Cu2BeSiS4", "space_group": "I-42m", "property": "point defect", "of": {"defect": "F on S's site"}, "method": {"name": "HSE06 supercell at one k-point, with the atoms held where r²SCAN left them after a search in PBEsol, and corrected for its size", "program": "VASP 6.6.1, with our DFT code for the band gap and the permittivities, and pydefect 0.10.1 for the correction"}, "notes": ["Charges from +1 to −3 were calculated, in a supercell of 48 atoms whose images lie 9.5 Å apart. There, at one mean-value k-point, away from Γ, VASP relaxed 19 defect structures with PBEsol, and then, with r²SCAN, the best at each charge that the defect held. A relaxation stops, often at its first step in the second functional, once it is predicted to gain under 4 meV more in the first or 8 meV in the second, and that gain is counted. One that runs out of steps may have up to 50 meV left. The size correction (after Kumagai and Oba) uses a static permittivity of 8.3 to 8.8 by axis.", "Only the nearest neighbours are listed, so longer bonds may be left out.", "The remaining notes are on the crystal's structure and ground state.", "r²SCAN puts Cu's and Ag's filled d levels too high, so such a compound's gap is typically 0.6 to 1.1 eV too narrow, and can close."], "caution": "Some of these results are doubtful; see the notes after them.", "values": {"host_band_gap_eV": 2.71, "stable_charges": [1, -1], "transition_levels": [{"charges": "+1/-1", "above_valence_band_eV": 1.05, "below_conduction_band_eV": 1.66}]}, "structure": {"cell": {"a": 5.005, "c": 10.596}, "sites": [["Cu", "4d", 0, 0.5, 0.25], ["Be", "2a", 0, 0, 0], ["Si", "2b", 0, 0, 0.5], ["S", "8i", 0.2493, 0.2493, 0.1158]], "relaxed_in": "r²SCAN", "starting_structure": "a calculated one, made by putting other elements into a structure from the Materials Project or the Crystallography Open Database and relaxing it with the learned potential PET-OMat"}, "ground_state": {"method": "r²SCAN", "program": "our DFT code", "energy_above_hull_meV_per_atom": 35, "magnetic_order": "none"}, "notes_on_the_results": {"notes": ["VASP then ran HSE06 on five of the defect's structures and on the perfect cell, with the atoms held. Those are the states that were stable in r²SCAN or might become so, and the hybrid hasn't tested any other charge. The valence-band top is the perfect cell's highest level, moved by r²SCAN's step from its k-point to the true top, and the gap of 2.7 eV is HSE06's by our DFT code.", "As the Fermi level rises through the gap, the defect's charge goes from +1 to −1. (+1/−1) lies 1.05 eV above the valence-band top and 1.66 eV below the conduction-band bottom. It takes more than one electron at once (negative U), and there the charge 0 lies 0.90 eV higher by a hydrogen-like estimate.", "Counting from the valence-band top, the study from r²SCAN's energies, in the same gap, has (+1/−1) at 1.03 eV.", "At a charge of +1, it has 1 Si at 1.62 Å, where S had 1 Be at 2.15 Å, 1 Si at 2.16 Å and 2 Cu at 2.27 Å (of which 2 Cu are now 2.99 to 3.04 Å away and 1 Be is now 3.15 Å away), and lies 0.7 Å off the site. At a charge of −1, it has 1 Be at 1.47 Å and 2 Cu at 2.36 Å, where S had 1 Be at 2.15 Å, 1 Si at 2.16 Å and 2 Cu at 2.27 Å (of which 1 Si is now 2.97 Å away), and lies 1.1 Å off the site, and 2 Cu atoms have moved 1.0 Å off their sites.", "HSE06 often makes so wide a gap too narrow, by a few tenths of an eV or, in the widest, by over 2 eV, so levels may lie further from one edge or both than is given, and one just inside the true gap may be missed.", "The remaining notes are on the crystal's structure and ground state.", "The crystal lies 35 meV per atom above another structure of this formula, one from our own calculations in space group I-4."], "on_the_method": {"known_error": "Twenty donors' levels were 0.13 eV from measured ones on average, but the eight deeper than 0.1 eV were 0.3 off and the worst 1.2."}}, "run_times": {"this_property": ["Our DFT code, r²SCAN single point (8 atoms, 75 k-points): 7 s on 4 vCPUs (AMD EPYC).", "Our DFT code, HSE06 single point with band energies (8 atoms, 75 k-points, bands at 4 k-points): 46 s on 16 vCPUs (AMD EPYC).", "Our DFT code, r²SCAN single point with band energies (8 atoms, 147 k-points, bands at 4 k-points): 11 s on 4 vCPUs (AMD EPYC).", "Our DFT code, r²SCAN DFPT Γ-point phonons, permittivity and Born charges with their ground state (8 atoms, 128 k-points, further k-points of its own for the field's response): 20 s on 16 vCPUs (AMD EPYC).", "pydefect, finite-size charge corrections, 24 runs: 2 to 3 s each on 4 vCPUs, summing to 56 s.", "Its runs, timed or not, include those on the perfect crystal, and the semilocal search for the defect's structures."]}}